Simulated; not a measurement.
{"formula": "Ba3Sc2O6", "space_group": "I4/mmm", "property": "surface energy and band edges", "of": {"face": "(0 0 1)", "termination": "O, with Ba at 0.27 Å beneath it as cut"}, "method": {"name": "r²SCAN on a slab, with HSE06 for the band edges that are marked so", "program": "dft", "known_error": "In our tests on ten faces, ionisation energies were on average 0.4 eV off in HSE06 and 0.8 in r²SCAN, and up to 1.1 and 1.7 too low (MgO), and seven faces' affinities 0.3 and 0.4 eV off on average, and up to 0.9 and 1.2; the surface energy is untested."}, "notes": ["Those differ slightly, which adds to the error of any difference between the runs, and can by itself fail a check.", "The cut breaks 11.6 Ba–O (2.66 Å) bonds per nm², for the two new faces together.", "The slab is bare and stoichiometric. A learned potential (PET-OMat) chose its cut and starting positions, from which r²SCAN relaxed it, with its middle held. A reconstruction may have been missed.", "The remaining notes are on the crystal's structure and ground state.", "The gap in r²SCAN is typically 20 to 30% too narrow, by our tests."], "values": {"surface_energy_J_per_m2": 0.56, "ionisation_energy_eV": 4.0, "electron_affinity_eV": 1.59, "ionisation_energy_hse06_eV": 4.74, "electron_affinity_hse06_eV": 1.32, "gap_at_face_eV": 2.41, "tensile_surface_stress_averaged_over_directions_N_per_m": 1.2, "outer_atoms_move_out_from_slab_middle_A": {"O": -0.04}}, "structure": {"cell": {"a": 4.149, "c": 21.417}, "sites": [["Ba", "2a", 0, 0, 0], ["Ba", "4e", 0, 0, 0.1817], ["Sc", "4e", 0, 0, 0.3971], ["O", "4e", 0, 0, 0.3058], ["O", "8g", 0, 0.5, 0.0856]], "relaxed_in": "r²SCAN", "starting_structure": "a calculated one, made by putting other elements into a structure from the Materials Project or the Crystallography Open Database and relaxing it with the learned potential PET-OMat", "slab": {"atoms": 22, "thickness_A": 21.4, "surface_cell": {"a": 4.15, "b": 4.15, "gamma": 90.0}}}, "ground_state": {"method": "r²SCAN", "program": "dft", "energy_above_hull_meV_per_atom": 0, "magnetic_order": "none"}, "run_times": {"this_property": ["The learned potential PET-OMat, first guess at the structure, which DFT may not use (11 atoms): 7 s on 4 vCPUs (Intel Xeon).", "The learned potential PET-OMat, screening and relaxations of candidate slabs, 3 runs (at most 128 atoms): from 53 s (1 face) to 3.0 min (13 faces) on 16 vCPUs, summing to 4.8 min.", "r²SCAN relaxation in a fixed cell, 2 runs (16 k-points, cell with vacuum): 9 s (11 atoms, 3 steps) and 12 s (22 atoms, 2 steps) on 4 vCPUs.", "r²SCAN relaxation in a fixed cell, 6 runs (8 k-points, cell with vacuum): from 20 s (33 atoms, 6 steps) to 34 s (55 atoms, 6 steps) on 16 vCPUs (AMD EPYC), summing to 2.8 min.", "r²SCAN single point, 11 runs: from 5 s (11 atoms, 9 k-points, cell with vacuum) to 30 s (33 atoms, 10 k-points, cell with vacuum) on 4 vCPUs, summing to 2.6 min.", "r²SCAN single point, 4 runs (10 k-points, cell with vacuum): from 11 s (33 atoms) to 22 s (55 atoms) on 16 vCPUs (AMD EPYC), summing to 73 s.", "r²SCAN single point with band energies, 4 runs (cell with vacuum): from 10 s (22 atoms, 25 k-points, bands at 23 k-points) to 47 s (55 atoms, 10 k-points, bands at 24 k-points) on 16 vCPUs (AMD EPYC), summing to 2.4 min.", "r²SCAN single point with band energies, 2 runs (11 atoms, bands at 1 k-point): 4 s (49 k-points) and 5 s (64 k-points) on 4 vCPUs (AMD EPYC).", "HSE06 single point (11 atoms, 64 k-points): 12 s on 16 vCPUs (AMD EPYC).", "HSE06 single point, 4 runs (cell with vacuum): from 19 s (11 atoms, 9 k-points) to 7.9 min (33 atoms, 9 k-points) on 16 vCPUs (AMD EPYC), summing to 16 min.", "Together these used 7.6 vCPU-hours.", "These runs were for 4 cuts of its faces together."]}}